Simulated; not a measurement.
{"formula": "Fe7Sb10O18Cl8", "space_group": "P-1", "property": "Mössbauer parameters", "of": {"nucleus": "121Sb"}, "method": {"name": "r²SCAN+rVV10", "program": "dft", "known_error": "In our tests its isomer shifts missed 16 measured ones by 0.5 mm/s on average, and its quadrupole couplings missed 83 measured ones of various elements, three of them Sb's, by 10% in the median."}, "notes": ["The hyperfine field rests on the calculated magnetic order, leaves out its orbital and dipolar parts, and isn't given as a value. At Sb in Pd₂MnSb it was 15% too large (Phys. Rev. C 13, OSTI 7362589).", "The isomer shift is against InSb, from the density at the nucleus by a straight line that is fitted to the measured shifts of 16 sites. In our tests that line put InSb itself at +0.47 mm/s, and not at zero. How well it ranks similar crystals hasn't been tested.", "Spin–orbit coupling is left out, which can move the gradients at and beside Sb. In our tests it moved some heavy elements' by next to nothing, and Bi's in Bi₂Se₃ by over half.", "The gradients are those of the magnetic state, whose order, uneven filling of the orbitals or slight distortion can give a site a gradient or an asymmetry that the structure's symmetry forbids.", "The remaining notes are on the crystal's structure and ground state.", "In our tests on oxides, the gap in r²SCAN with a U missed measured ones by 0.5 eV on average, and was about as often too wide as too narrow.", "r²SCAN+U+rVV10 can choose the wrong magnetic order, or give one to a crystal that really has none."], "caution": "The crystal's structure or ground state is in some doubt; see the notes after the results.", "structure": {"cell": {"a": 9.662, "b": 9.853, "c": 9.884, "alpha": 72.37, "beta": 63.73, "gamma": 65.47}, "sites": [["Fe", "1a", 0, 0, 0], ["Fe", "2i", 0.0179, 0.863, 0.6426], ["Fe", "2i", 0.3384, 0.5871, 0.4691], ["Fe", "2i", 0.3538, 0.7064, 0.7326], ["Sb", "2i", 0.0194, 0.7627, 0.3276], ["Sb", "2i", 0.2974, 0.3442, 0.7962], ["Sb", "2i", 0.3254, 0.481, 0.0921], ["Sb", "2i", 0.3317, 0.9756, 0.4237], ["Sb", "2i", 0.3415, 0.8722, 0.1268], ["O", "2i", 0.0659, 0.0787, 0.5465], ["O", "2i", 0.104, 0.9039, 0.1449], ["O", "2i", 0.2242, 0.0274, 0.2694], ["O", "2i", 0.262, 0.705, 0.2945], ["O", "2i", 0.2658, 0.7972, 0.5564], ["O", "2i", 0.3585, 0.3473, 0.9634], ["O", "2i", 0.4003, 0.4957, 0.6584], ["O", "2i", 0.4398, 0.6146, 0.9128], ["O", "2i", 0.4911, 0.8226, 0.2574], ["Cl", "2i", 0.0294, 0.6093, 0.6354], ["Cl", "2i", 0.0702, 0.7244, 0.9244], ["Cl", "2i", 0.2747, 0.9841, 0.777], ["Cl", "2i", 0.359, 0.3237, 0.4417]], "relaxed_in": "r²SCAN+U+rVV10 (U = 2.5 eV on Fe)", "starting_structure": "a measured one from the Crystallography Open Database"}, "values": {"sites": {"Sb1": {"isomer_shift_mm_per_s": -3.78, "quadrupole_coupling_mm_per_s": 17.13, "Vzz_1e21_V_per_m2": -39.1, "asymmetry": 0.51, "Vzz_axis": "at 47° to its shortest bond (to O)", "contact_hyperfine_field_T": null}, "Sb2": {"isomer_shift_mm_per_s": -3.67, "quadrupole_coupling_mm_per_s": 17.1, "Vzz_1e21_V_per_m2": -39.0, "asymmetry": 0.35, "Vzz_axis": "at 46° to its shortest bond (to O)", "contact_hyperfine_field_T": null}, "Sb3": {"isomer_shift_mm_per_s": -4.08, "quadrupole_coupling_mm_per_s": 16.75, "Vzz_1e21_V_per_m2": -38.2, "asymmetry": 0.51, "Vzz_axis": "at 51° to its shortest bond (to O)", "contact_hyperfine_field_T": null}, "Sb4": {"isomer_shift_mm_per_s": -4.58, "quadrupole_coupling_mm_per_s": 15.38, "Vzz_1e21_V_per_m2": -35.1, "asymmetry": 0.4, "Vzz_axis": "at 44° to its shortest bond (to O)", "contact_hyperfine_field_T": null}, "Sb5": {"isomer_shift_mm_per_s": -4.55, "quadrupole_coupling_mm_per_s": 15.3, "Vzz_1e21_V_per_m2": -34.9, "asymmetry": 0.24, "Vzz_axis": "at 48° to its shortest bond (to O)", "contact_hyperfine_field_T": null}}, "mean_isomer_shift_mm_per_s": -4.13}, "ground_state": {"method": "r²SCAN+U+rVV10", "program": "dft", "energy_above_hull_meV_per_atom": 0, "magnetic_order": "ferrimagnetic", "kind_of_order_is_decided_in_this_method": false}, "notes_on_the_results": {"notes": ["The parameters are for atoms at rest. Velocities are for the γ ray of 37.13 keV. They are calculated without the U, on the structure and in the magnetic order that r²SCAN+U+rVV10 gave. The coupling is eQVzz, for the ground level's tabulated quadrupole moment Q of −543 mb (Stone, IAEA, INDC(NDS)-0833, 2021). A site's number counts its element's sites in the structure's order.", "At Sb1 the calculation gives a contact hyperfine field of −1.4 T, counted as positive along the crystal's net spin moment.", "At Sb2 the calculation gives a contact hyperfine field of −3.2 T, counted as positive along the crystal's net spin moment.", "At Sb3 the calculation gives a contact hyperfine field of +4.1 T, counted as positive along the crystal's net spin moment.", "At Sb4 the calculation gives a contact hyperfine field of −2.6 T, counted as positive along the crystal's net spin moment.", "At Sb5 the calculation gives a contact hyperfine field of zero.", "By Löwdin's projections, Sb1's valence shell holds 1.72 s and 1.95 p electrons, of which the p orbital along the axis of Vzz holds 0.86 electrons, and the two across it 0.54 each on average; Sb2's valence shell holds 1.72 s and 1.89 p electrons, of which the p orbital along the axis of Vzz holds 0.86 electrons, and the two across it 0.51 each on average; Sb3's valence shell holds 1.72 s and 1.88 p electrons, of which the p orbital along the axis of Vzz holds 0.84 electrons, and the two across it 0.52 each on average. These counts move charge from anions to cations, so they compare only between sites with like neighbours, and to about 0.03 electron. In our tests such counts followed large changes of a gradient, but not always those of about 10%. In a few test crystals an s electron was worth about −19 mm/s of shift, and a p electron +1.", "The remaining notes are on the crystal's structure and ground state.", "The magnetic order is undecided, since the lowest states are too close to rank with confidence.", "The gap depends on the order: in r²SCAN+U+rVV10 and on the same k-points, another state, with opposed spins and no net moment, has a gap that is 0.09 eV wider.", "The electrons with a U may settle in several states, and this is the lowest that a search found in this cell."]}, "run_times": {"this_property": ["r²SCAN+rVV10 single point, 3 runs (43 atoms, spin-polarised): from 2.3 min (3×3×3 k-mesh) to 5.4 min (4×4×4 k-mesh) on 16 vCPUs (AMD EPYC), summing to 13 min.", "r²SCAN+rVV10 single point with electric field gradients (43 atoms, 4×4×4 k-mesh, spin-polarised): 3.4 min on 16 vCPUs (AMD EPYC).", "Together these used 4.3 vCPU-hours."]}}